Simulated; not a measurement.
{"formula": "Tl3Mn2SnBr9", "space_group": "P-3m1", "property": "effective masses", "method": {"name": "r²SCAN+U+rVV10 without spin–orbit coupling or phonons, as the bare bands' conductivity masses, averaged over each edge's carriers at 300 K", "program": "The DFT code and BoltzTraP2 26.3.1", "known_error": "We have no test on magnets, whose masses depend strongly on the functional and the U."}, "notes": ["A carrier's mass is the harmonic mean over directions.", "The distance to the next band is the least at one k-point, among the states within 0.1 eV of the edge.", "Spin–orbit coupling on its heavy atoms can change the masses markedly.", "The moments are held in their order, which a real crystal may have lost at 300 K. Another order, even of nearly the same energy, can halve or double a heavy mass.", "These masses can depend strongly on the U, and with the same U two codes differed by a quarter in one of our tests. Real carriers in such a crystal may hop as small polarons, which are left out.", "The remaining notes are on the crystal's structure and ground state.", "In our tests on five chlorides and bromides, the gap in r²SCAN with a U was up to 1.5 eV too narrow.", "With spin–orbit coupling a gap in r²SCAN+U+rVV10 is usually too narrow, so it needn't be nearer the real one than the gap without.", "r²SCAN+U+rVV10 can choose the wrong magnetic order, or give one to a crystal that really has none."], "structure": {"cell": {"a": 7.576, "c": 9.742}, "sites": [["Tl", "1a", 0, 0, 0], ["Tl", "2d", "1/3", "2/3", 0.2723], ["Mn", "2d", "1/3", "2/3", 0.8369], ["Sn", "1b", 0, 0, 0.5], ["Br", "3e", 0.5, 0, 0], ["Br", "6i", 0.168, 0.832, 0.6907]], "relaxed_in": "r²SCAN+U+rVV10 (U = 1.7 eV on Mn)", "starting_structure": "a calculated one from the Alexandria database"}, "values": {"electron_mass_mₑ": 0.36, "electron_masses_by_direction_mₑ": {"in the ab plane": 0.37, "along c": 0.35}, "electron_density_of_states_mass_mₑ": 0.35, "effective_density_of_conduction_states_at_300_K_per_cm3": 5.1e+18, "conduction_bottom_at": "A", "distance_to_the_next_conduction_band_of_its_spin_eV": 0.3, "hole_mass_mₑ": 1.7, "hole_masses_by_direction_mₑ": {"in the ab plane": 1.3, "along c": 4.8}, "hole_density_of_states_mass_mₑ": 2.5, "effective_density_of_valence_states_at_300_K_per_cm3": 9.9e+19, "valence_top_at": "K", "distance_to_the_next_valence_band_of_its_spin_eV": 0.9}, "ground_state": {"method": "r²SCAN+U+rVV10", "program": "dft", "energy_above_hull_meV_per_atom": 81, "magnetic_order": "antiferromagnetic"}, "run_times": {"this_property": ["r²SCAN+U+rVV10 single point with band energies, 6 runs (15 atoms, 100 k-points, spin-polarised): from 32 s (bands at 22 k-points) to 2.7 min (bands at 320 k-points) on 16 vCPUs, summing to 8.1 min.", "BoltzTraP2, band interpolation and Boltzmann transport (15 atoms, 6 bands, 407 irreducible k-points): 7 s on 4 vCPUs (AMD EPYC).", "Together these used 2.2 vCPU-hours."]}}